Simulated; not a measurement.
{"formula": "Pb2TiO(SeO3)2ClF", "space_group": "P2_1", "property": "orbital make-up of the electronic states", "method": {"name": "r²SCAN, with Löwdin's projections of the states", "program": "our DFT code", "known_error": "In our tests on 61 crystals, our DFT code and VASP agreed within 0.05 eV on a centre and 1 point on a share nine times in ten, but another choice of orbitals often changes a share by 10 to 60% of itself, and typically moves a centre by 0.1 eV, or by 0.3 for an early metal's d and 0.7 for a metal's p."}, "notes": ["Our DFT code projects the states on free atoms' orbitals, made orthogonal by Löwdin's method, and our own script averages over energy, so counts and shares are approximate.", "A shell's centre is the mean energy of the middle 80% of its filled states, over all its element's atoms, and its marks are the means around their 10% and 90% points. Its count includes its share of the bonds, so a formally empty shell has one too.", "What a shell has below the lowest energy that is counted, as in the 2s bands of N, O and F, is left out, so its count can be short.", "Energies are from the valence-band top, and states are counted down to −12 eV, or −17 for Pb 6s. A shell may have gaps between its marks, so its centre is a mean and needn't be a level. Weight in a distant band can pull a mark far out, and the centre too.", "The shares of the highest filled and the lowest empty state are means over any states that are degenerate with them. Those within 0.3 eV can differ, since a flatter band nearby can outweigh that state.", "The rest of the states lies in shells that aren't named, such as most elements' outer s, or in no orbital, as between the atoms. Most metals' empty p shells aren't projected on, so their neighbours' counts and shares take in part of that weight.", "These states are calculated without spin–orbit coupling, which would split Pb 6p and Se 4p.", "The remaining notes are on the crystal's structure and ground state.", "The gap in r²SCAN is typically 20 to 30% too narrow, by our tests."], "structure": {"cell": {"a": 8.363, "b": 5.38, "c": 10.792, "beta": 111.65}, "sites": [["Pb", "2a", 0.1668, 0, 0.1889], ["Pb", "2a", 0.2944, 0.5405, 0.5033], ["Ti", "2a", 0.3492, 0.5441, 0.9555], ["Se", "2a", 0.125, 0.0386, 0.8073], ["Se", "2a", 0.4902, 0.5451, 0.278], ["Cl", "2a", 0.1238, 0.0624, 0.4465], ["O", "2a", 0.0886, 0.5904, 0.2651], ["O", "2a", 0.1228, 0.7686, 0.892], ["O", "2a", 0.1689, 0.2599, 0.9312], ["O", "2a", 0.3246, 0.6095, 0.1293], ["O", "2a", 0.4169, 0.2965, 0.337], ["O", "2a", 0.4414, 0.7715, 0.3701], ["O", "2a", 0.4714, 0.8382, 0.9637], ["F", "2a", 0.3241, 0.4824, 0.7772]], "relaxed_in": "r²SCAN", "starting_structure": "a measured one from the Crystallography Open Database"}, "values": {"filled_shells": {"Pb 6s": {"electrons_per_atom": 1.9, "centre_eV": -5.33, "lower_mark_eV": -7.0, "upper_mark_eV": -0.6}, "Pb 6p": {"electrons_per_atom": 0.9, "centre_eV": -2.82, "lower_mark_eV": -5.7, "upper_mark_eV": -1.0}, "Ti 3d": {"electrons_per_atom": 1.9, "centre_eV": -3.53, "lower_mark_eV": -5.5, "upper_mark_eV": -1.5}, "Se 4p": {"electrons_per_atom": 2.1, "centre_eV": -4.8, "lower_mark_eV": -6.5, "upper_mark_eV": -1.2}, "Cl 3p": {"electrons_per_atom": 5.5, "centre_eV": -1.47, "lower_mark_eV": -3.0, "upper_mark_eV": -0.5}, "O 2p": {"electrons_per_atom": 4.9, "centre_eV": -2.7, "lower_mark_eV": -6.0, "upper_mark_eV": -0.7}, "F 2p": {"electrons_per_atom": 5.6, "centre_eV": -3.53, "lower_mark_eV": -4.6, "upper_mark_eV": -2.1}}, "shares_within_0.3_eV_of_the_valence_band_top_percent": {"O 2p": 56, "Cl 3p": 17, "Pb 6s": 12, "Se 4p": 5, "Pb 6p": 2, "F 2p": 1, "the rest": 6}, "shares_within_0.3_eV_of_the_conduction_band_bottom_percent": {"Ti 3d": 89, "O 2p": 4, "Se 4p": 2, "F 2p": 1, "Pb 6p": 1, "the rest": 2}, "shares_of_the_highest_filled_state_percent": {"O 2p": 58, "Cl 3p": 14, "Pb 6s": 10, "Se 4p": 6, "Pb 6p": 3, "F 2p": 1, "the rest": 8}, "shares_of_the_lowest_empty_state_percent": {"Ti 3d": 91, "O 2p": 3, "Se 4p": 3, "Pb 6p": 1, "the rest": 2}}, "ground_state": {"method": "r²SCAN", "program": "our DFT code", "energy_above_hull_meV_per_atom": 0, "magnetic_order": "none"}, "run_times": {"this_property": ["Our DFT code, r²SCAN single point with density of states (28 atoms, 60 k-points, 462-point k-mesh for the density of states): 2.2 min on 16 vCPUs (AMD EPYC)."]}}